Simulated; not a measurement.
{"step": "SiH4* → SiH3* + H*", "covered_by": "Cl*, 11 in the cell, or 9.5 a nm²", "face": "NiSi₂(111)", "about": "Part of a network of reactions for the thermal atomic layer deposition of NiSi2 on itself. The slab was cut from the crystal at rev-vdW-DF2's lattice (a = 5.437 Å), and is 10.9 Å thick, with its lowest 50% of atoms held and Si outermost. In rev-vdW-DF2 it had the lowest surface energy of 18 endings of 9 low-index faces that aren't polar, each in its smallest cell, at chemical potentials midway between those of the film's equilibria with its two neighbouring solids. In rev-vdW-DF2's tests of this slab with Cl, CO and an adatom, a finer k-mesh than the energies' moved an energy of adsorption by up to 0.02 eV (2.5%), a wider cell (where the site was the same) by 0.009 eV (1.1%), and more held layers by 0.01 eV (1.2%), where the percentages are of those energies' mean size.", "method": "Plane-wave PAW DFT in our DFT code. rev-vdW-DF2 made the structures and vibrations, from starts that learned potentials proposed, and r²SCAN+rVV10, optB88-vdW and RPBE are single points on those structures. optB88-vdW is close kin to rev-vdW-DF2, so their agreement shows little. RPBE has no dispersion, so it binds large fragments too weakly, to the slab and to each other. A star marks what is adsorbed. Energies are electronic, with no zero-point energy unless they say so. PET-MAD ran with D3 dispersion. The slab is Ni36Si72, with its lowest 54 atoms held, in a cell of 1.15 nm² by 27.5 Å, with a dipole correction. Its k-mesh is 2×2 shifted for structures and 3×3 shifted for energies, which are extrapolated from a Gaussian smearing of 0.2 eV. Each energy had a search for lower electronic states. rev-vdW-DF2's also tested for a magnet, and the other methods have spin only where it found one. In a bond or a structure the slab's atoms are marked (s) and the layer's (l), and z is from the slab's highest atom under the layer alone. Atoms count as bonded within 1.22 times the sum of their covalent radii plus 0.1 Å, and hollows of different stacking aren't told apart. Wavenumbers are with the slab held still, so by the reduced mass the stretch of a bond to one of its atoms is too low, by up to about half where that atom is much the lighter. The layer is held still too, so the stretch of a heavy atom's bond to one of its light atoms can be several times too low. The layer's copies are spectators, and whatever the equation names is added to them. Every structure has that same count, which stay whole on the slab but are arranged anew, and its energy is taken against the layer alone, as its own search arranged it, which needn't be the lowest way. What is added can squeeze the spectators into the rest of a small cell, which can cost more than on a wide face at this coverage. Only a metal atom that is added, bare or in a complex, may bond to spectators, and not if one of its ligands is their like. Any other bond to one counts as another species, and so as another step. Whether such a layer would form, or last at a process's temperature, isn't tested here. Each reactant and product is at its lowest found, in a cell of its own with the whole layer. But SiH4* was sought by landing the free molecule, so a lower form may lie behind a barrier. A path may pass through such a form, and the values still count from the given one.", "the_layer_alone_in_rev-vdW-DF2": {"copies_by_their_bonds": {"Cl to 1 Si": 9, "Cl to 1 Ni and 1 Si": 2}, "it_rebuilds_the_face": "It moves atoms of the slab by up to about 1.1 Å."}, "search": "The learned potential PET-MAD began 18 scans and 40 guesses with the bonds half made, tried tops in 112 further arrangements of the spectators, and refined the lowest. DFT tried 2 of its lowest paths, and a lower one may exist. Moves between sites, of the spectators too, are taken to be faster than the step.", "known_errors": ["Against 15 barriers of small molecules on Ru, Rh, Ir and NiAl, derived from measurements (three are those of functionals that match molecular beams, one of them RPBE), the mean absolute error was 0.41 eV (46% of the mean size) in rev-vdW-DF2, 0.50 (55%) in r²SCAN+rVV10, 0.35 (39%) in optB88-vdW and 0.16 (18%) in RPBE. On average rev-vdW-DF2 put the 7 from the gas 0.56 eV (77%) too low, the 5 splittings on the surface 0.29 eV (31%) too low and the 3 recombinations 0.28 eV (22%) too high. In rev-vdW-DF2, 29 differences between them of over 0.2 eV (0.87 on average) were 58% off, and 86% had the right sign. So rev-vdW-DF2 missed our pass mark (0.2 eV and 25%, with differences under 50% off and 85% right in sign). RPBE met it. Trends between faces are barely tested. No measured case had a halogen, a precursor or a large ligand, or was on Mo or a silicide.", "That check is of clean faces. Among spectators only two values were checked, water's binding among O on Ru and CO's barrier to burning among O on Rh (with 0.44 of a layer, against the measured 0.5), and the mean absolute error was 0.18 eV (20% of the mean size) in rev-vdW-DF2, 0.33 (37%) in r²SCAN+rVV10, 0.18 (21%) in optB88-vdW and 0.27 (30%) in RPBE. These are too few for a pass.", "A lower arrangement may exist. A fragment that is no step's reactant has seldom had such a start.", "Of 161 random states and tops on covered faces, a search twice as long from another seed found one lower by over 0.1 eV for 29 (18%), by 1.12 eV at most, and only a higher one for 25. It found one for 1 of the 2 that had none.", "In 14 random cases with no spin in the narrower cells, VASP's r²SCAN+rVV10 gave the saddles' heights over their two ends within 0.008 eV of this program's on average (1.0% of their mean size), and 0.04 eV at worst."], "outcome": "The top is a saddle that was converged on DFT's forces, with a negative curvature along its mode. DFT relaxations from its two sides gave the structures before and after it. Those could stop at 0.05 eV/Å, so either may be a shelf and no true minimum.", "top_above_the_reactants_eV": {"covered": {"rev-vdW-DF2": 1.53, "r²SCAN+rVV10": 1.58, "optB88-vdW": 1.62, "RPBE": 2.41, "range": "0.88 eV, 49% of their mean size (0.09 eV without RPBE)"}, "clean": {"rev-vdW-DF2": 0.81, "r²SCAN+rVV10": 0.76, "optB88-vdW": 0.89, "RPBE": 0.96}}, "top_above_the_free_molecule_eV": {"covered": {"rev-vdW-DF2": 1.34, "r²SCAN+rVV10": 1.4, "optB88-vdW": 1.37, "RPBE": 2.5, "range": "1.16 eV, 70% of their mean size (0.06 eV without RPBE)", "signs": "agree"}, "clean": {"rev-vdW-DF2": 0.61, "r²SCAN+rVV10": 0.56, "optB88-vdW": 0.63, "RPBE": 1.05}}, "top_above_the_products_eV": {"covered": {"rev-vdW-DF2": 1.02, "r²SCAN+rVV10": 1.12, "optB88-vdW": 1.09, "RPBE": 1.0, "range": "0.12 eV, 11% of their mean size (0.10 eV without RPBE)"}, "clean": {"rev-vdW-DF2": 1.54, "r²SCAN+rVV10": 1.73, "optB88-vdW": 1.6, "RPBE": 1.56}}, "reaction_energy_eV": {"covered": {"rev-vdW-DF2": 0.51, "r²SCAN+rVV10": 0.45, "optB88-vdW": 0.53, "RPBE": 1.41, "range": "0.96 eV, 132% of their mean size (0.08 eV without RPBE)", "signs": "agree"}, "clean": {"rev-vdW-DF2": -0.73, "r²SCAN+rVV10": -0.96, "optB88-vdW": -0.71, "RPBE": -0.6}}, "rise_of_the_top_from_the_clean_face_eV": {"rev-vdW-DF2": 0.74, "r²SCAN+rVV10": 0.84, "optB88-vdW": 0.74, "RPBE": 1.45, "range": "0.71 eV, 75% of their mean size (0.10 eV without RPBE)", "signs": "agree"}, "rates": {"about": "By transition-state theory, at kT/h over the highest in free energy of the top and the two sides, with no tunnelling, diffusion or count of equivalent paths. Where two fragments meet, a constant is per site, and is to be multiplied by both coverages. The adsorbate's atoms vibrate harmonically on a rigid slab, with imaginary modes and those under 50 cm⁻¹ raised to that, which understates the entropy of what is loosely bound. They leave out the layer's own vibrations and the entropy of its arrangements.", "°C": [200, 300, 400], "forward": {"rev-vdW-DF2_zero_point_change_to_the_top_eV": -0.04, "rev-vdW-DF2_prefactor_over_the_top_at_300_°C_per_s": "2.0e+10", "log10_rate_constant_per_s": {"rev-vdW-DF2": [-5.5, -2.8, -0.9], "r²SCAN+rVV10": [-6.0, -3.2, -1.2], "optB88-vdW": [-6.6, -3.6, -1.6], "RPBE": [-15.0, -10.6, -7.5], "range": [9.5, 7.8, 6.6], "range_without_RPBE": [1.1, 0.8, 0.7]}}, "backward": {"rev-vdW-DF2_zero_point_change_to_the_top_eV": -0.08, "rev-vdW-DF2_prefactor_over_the_top_at_300_°C_per_s": "1.5e+13", "log10_rate_constant_per_s": {"rev-vdW-DF2": [3.0, 4.9, 6.2], "r²SCAN+rVV10": [1.9, 4.0, 5.4], "optB88-vdW": [2.3, 4.2, 5.6], "RPBE": [3.2, 5.0, 6.3], "range": [1.3, 1.0, 0.9], "range_without_RPBE": [1.1, 0.9, 0.8]}}, "from_the_gas": {"about": "Of an ideal gas that is trapped at every collision, and then either leaves or takes this step, on 15 sites a nm². It assumes a free way to where the path begins, which may be a ready hole in the layer, so the real chance may be orders of magnitude lower.", "collisions_per_site_and_s_at_10_Pa": [14000.0, 13000.0, 12000.0], "log10_chance_per_collision_if_the_way_in_is_free": {"rev-vdW-DF2": [-17.1, -14.5, -12.6], "r²SCAN+rVV10": [-17.7, -15.0, -13.0], "optB88-vdW": [-17.3, -14.7, -12.8], "RPBE": [-29.4, -24.7, -21.3], "range": [12.3, 10.2, 8.7], "range_without_RPBE": [0.6, 0.5, 0.4]}}}, "in_rev-vdW-DF2": {"apart": {"SiH4*": "it lies clear of the slab", "H*": "H to 1 Ni and 1 Si", "SiH3*": "Si to 1 Si"}, "along_the_path": {"before": {"eV_against_the_top_on_the_structures_mesh": -0.79, "parting_Si1–H3_Å": 1.51, "bonded": "no bond to the slab"}, "top": {"eV_against_the_top_on_the_structures_mesh": 0.0, "parting_Si1–H3_Å": 1.85, "bonded": "Si to 1 Si; H to 1 Si"}, "after": {"eV_against_the_top_on_the_structures_mesh": -0.72, "parting_Si1–H3_Å": 2.6, "bonded": "Si to 1 Si; H to 1 Ni and 1 Si"}}, "at_the_top": {"bonds_to_the_slab_Å": {"Si1–Si(s)": [2.65], "H3–Si(s)": [1.64]}, "own_bonds_Å": {"Si1–H2": 1.49, "Si1–H3": 1.85, "Si1–H4": 1.48, "Si1–H5": 1.48}, "bader_charge_e": -0.12, "bader_charges_e": {"Si1": 2.31, "H2": -0.6, "H3": -0.6, "H4": -0.62, "H5": -0.61}, "work_function_eV": {"the_layer_alone": 5.68, "with_it": 5.25}, "wavenumbers_cm-1": "803i 118 142 211 225 423 512 697 759 882 899 1500 2182 2215 2270", "to_the_nearest_spectators_Å": ["H4–Cl(l) 2.65", "H5–Cl(l) 2.81", "H2–Cl(l) 2.83"], "structure_Å": "Si1 0.00 0.00 1.88; H2 1.39 -0.48 2.07; H3 -0.74 0.76 0.37; H4 -1.03 -1.02 2.18; H5 -0.24 1.28 2.59; Si(s) 0.20 0.03 -0.76; Cl(l) -2.73 -2.31 0.62; Cl(l) -1.23 3.63 1.42; Cl(l) 4.11 -0.18 1.31"}}, "notes_on_the_results": {"doubts": ["SiH4*, with the layer, moves an atom of the slab by about 1.06 Å, so it doesn't simply lie on the face as that was cut.", "H*, with the layer, moves an atom of the slab by about 1.37 Å, so it doesn't simply lie on the face as that was cut.", "SiH3*, with the layer, moves an atom of the slab by about 1.11 Å, so it doesn't simply lie on the face as that was cut.", "The top, with the layer, moves an atom of the slab by about 1.11 Å, so it doesn't simply lie on the face as that was cut."]}, "run_times": ["a search for a fragment's layers with the learned potential PET-MAD (126 atoms): 3,204 s on 16 vCPUs (AMD EPYC).", "anneals by molecular dynamics, and relaxations with a learned potential, and not DFT (119 atoms): 71 s on one shared H100.", "relaxations with a learned potential, and not DFT (119 atoms): 1 s on one shared H100.", "rev-vdW-DF2 relaxation of a slab in our DFT code, 5 runs (119 atoms): 53 to 132 s each on 16 vCPUs (AMD EPYC).", "rev-vdW-DF2 single point on a slab in our DFT code, with a search for lower electronic states, 3 runs (119 to 124 atoms): 62 to 462 s each on 16 vCPUs (AMD EPYC, Intel Xeon).", "a search for a fragment's poses with the learned potential PET-MAD (113 atoms): 165 s on 16 vCPUs (AMD EPYC).", "a search for a step's saddles with the learned potential PET-MAD, 2 runs (113 to 124 atoms): 2,164 to 3,031 s each on 16 vCPUs (AMD EPYC).", "a search for a fragment's poses among spectators with the learned potential PET-MAD (124 atoms): 596 s on 16 vCPUs (AMD EPYC).", "rev-vdW-DF2 search for a saddle and its ends in our DFT code, with the learned potential PET-MAD choosing the steps (124 atoms): 879 s on 16 vCPUs (Intel Xeon).", "r²SCAN+rVV10 single point on a slab in our DFT code, with a search for lower electronic states, 2 runs (119 to 124 atoms): 180 to 275 s each on 16 vCPUs (AMD EPYC).", "optB88-vdW single point on a slab in our DFT code, with a search for lower electronic states, 2 runs (119 to 124 atoms): 90 to 126 s each on 16 vCPUs (AMD EPYC, Intel Xeon).", "RPBE single point on a slab in our DFT code, with a search for lower electronic states, 2 runs (119 to 124 atoms): 52 to 66 s each on 16 vCPUs (AMD EPYC).", "rev-vdW-DF2 force constants of an adsorbate by finite differences in our DFT code (124 atoms): 586 s on 16 vCPUs (AMD EPYC)."]}